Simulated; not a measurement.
{"formula": "La2Sb", "space_group": "I4/mmm", "property": "pair of antisites", "of": {"defect": "La and Sb on each other's sites", "charge": 0}, "method": {"name": "r²SCAN+rVV10 supercell, relaxed in a fixed cell", "program": "dft", "known_error": "It wasn't checked against measurement; in our tests larger cells changed it by up to 0.52 eV, and may change it by more where the two atoms aren't neighbours or leave their sites."}, "notes": ["An element's sites are numbered in the order in which the structure lists them.", "The values leave out spin–orbit coupling."], "caution": "The crystal's structure or ground state is in some doubt; see the notes after the results.", "structure": {"cell": {"a": 4.602, "c": 18.406}, "sites": [["La", "4c", 0, 0.5, 0], ["La", "4e", 0, 0, 0.1813], ["Sb", "4e", 0, 0, 0.3637]], "relaxed_in": "r²SCAN+rVV10", "starting_structure": "a measured one from the Crystallography Open Database"}, "values": {"energy_to_exchange_two_nearby_atoms_eV": null}, "ground_state": {"method": "r²SCAN+rVV10", "program": "dft", "energy_above_hull_meV_per_atom": 0, "magnetic_order": "ferromagnetic", "kind_of_order_is_decided_in_this_method": false}, "notes_on_the_results": {"notes": ["Its energy isn't settled. It changes the moments of atoms over 5.3 Å away by up to 0.3 μB, so the supercell has left the crystal's magnetic state. In a supercell of 54 atoms that repeats every 13.4 Å, the calculation gave 2.68 eV for the exchange of La1–Sb (3.40 Å). The swap is set against the supercell relaxed without it, which lies 0.04 eV under the undistorted crystal. The cell's net moment changed by −3.31 μB. A lone swap's energy in this crystal may be very different, so nothing here counts as a value. A learned potential (PET-OMat) gave DFT its first guess.", "The remaining notes are on the crystal's structure and ground state.", "The magnetic order is undecided, since the lowest states are too close to rank with confidence. DFT often gives a metal weak moments that the real one lacks, so this one's may not be real."]}, "run_times": {"this_property": ["The learned potential PET-OMat, relaxations of a supercell with an antisite pair (54 atoms, 2 defect positions): 34 s on 16 vCPUs (AMD EPYC).", "r²SCAN+rVV10 relaxation in a fixed cell, 2 runs (54 atoms, 2×2×2 k-mesh, spin-polarised): 5.6 min (7 steps) and 6.4 min (9 steps) on 16 vCPUs (AMD EPYC).", "r²SCAN+rVV10 single point (6 atoms, 1,125 k-points, spin-polarised): 37 s on 16 vCPUs (AMD EPYC).", "r²SCAN+rVV10 single point (6 atoms, 72 k-points, spin-polarised): 16 s on 4 vCPUs (AMD EPYC).", "r²SCAN+rVV10 single point, 2 runs (54 atoms, 5×5×5 k-mesh, spin-polarised): 13 to 15 min each on 32 vCPUs (AMD EPYC).", "Together these used 18 vCPU-hours.", "Its runs, timed or not, include those on the perfect crystal."]}}